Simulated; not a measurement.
{"formula": "Rb2SiSe2S", "space_group": "C2/m", "property": "orbital make-up of the electronic states", "method": {"name": "r²SCAN+rVV10, with Löwdin's projections of the states", "program": "our DFT code", "known_error": "In our tests on 61 crystals, our DFT code and VASP agreed within 0.05 eV on a centre and 1 point on a share nine times in ten, but another choice of orbitals often changes a share by 10 to 60% of itself, and typically moves a centre by 0.1 eV, or by 0.3 for an early metal's d and 0.7 for a metal's p."}, "notes": ["Our DFT code projects the states on free atoms' orbitals, made orthogonal by Löwdin's method, and our own script averages over energy, so counts and shares are approximate.", "A shell's centre is the mean energy of the middle 80% of its filled states, over all its element's atoms, and its marks are the means around their 10% and 90% points. Its count includes its share of the bonds, so a formally empty shell has one too.", "Energies are from the valence-band top, and states are counted down to −17 eV. A shell may have gaps between its marks, so its centre is a mean and needn't be a level. Weight in a distant band can pull a mark far out, and the centre too.", "The shares of the highest filled and the lowest empty state are means over any states that are degenerate with them. Those within 0.3 eV can differ, since a flatter band nearby can outweigh that state.", "These states are calculated without spin–orbit coupling, which would split Rb 4p and Se 4p.", "The remaining notes are on the crystal's structure and ground state.", "The gap in r²SCAN+rVV10 is typically 20 to 30% too narrow, by our tests."], "caution": "Some of these results are doubtful; see the notes after them.", "values": {"filled_shells": {"Rb 4p": {"electrons_per_atom": 6.0, "centre_eV": -10.21, "lower_mark_eV": -10.4, "upper_mark_eV": -10.1}, "Si 3p": {"electrons_per_atom": 2.2, "centre_eV": null, "lower_mark_eV": null, "upper_mark_eV": -2.3}, "Se 4p": {"electrons_per_atom": 4.9, "centre_eV": -1.14, "lower_mark_eV": -3.8, "upper_mark_eV": -0.2}, "S 3p": {"electrons_per_atom": 4.7, "centre_eV": -2.83, "lower_mark_eV": -6.1, "upper_mark_eV": -0.6}}, "shares_within_0.3_eV_of_the_valence_band_top_percent": {"Se 4p": 84, "S 3p": 13, "the rest": 3}, "shares_within_0.3_eV_of_the_conduction_band_bottom_percent": {"S 3p": 19, "Si 3p": 14, "Se 4p": 10, "the rest": 57}, "shares_of_the_highest_filled_state_percent": {"Se 4p": 79, "S 3p": 20, "the rest": 2}, "shares_of_the_lowest_empty_state_percent": {"S 3p": 19, "Si 3p": 14, "Se 4p": 7, "the rest": 61}}, "structure": {"cell": {"a": 13.671, "b": 6.968, "c": 9.832, "beta": 125.86}, "sites": [["Rb", "4i", 0.0814, 0, 0.3564], ["Rb", "4i", 0.2976, 0, 0.1838], ["Si", "4i", 0.3881, 0, 0.825], ["Se", "4i", 0.2069, 0, 0.7744], ["Se", "4i", 0.3926, 0, 0.6033], ["S", "4g", 0, 0.267, 0]], "relaxed_in": "r²SCAN+rVV10", "starting_structure": "a calculated one, made by putting other elements into a structure from the Materials Project or the Crystallography Open Database and relaxing it with the learned potential PET-OMat"}, "ground_state": {"method": "r²SCAN+rVV10", "program": "our DFT code", "energy_above_hull_meV_per_atom": 0, "magnetic_order": "none"}, "notes_on_the_results": {"notes": ["Part of Si 3p lies far down, among the s bands, which pull its lower mark down to −12.6 eV, and can pull its centre too, which comes out at −5.99 eV, so neither is given as a value.", "The highest energy at which Rb 4p holds most of the states is −10.01 eV, and the next band begins 3.05 eV above that.", "The rest of the states lies in shells that aren't named, such as most elements' outer s, or in no orbital, as between the atoms. At the conduction-band bottom it is so large that the named shells are a poor description. Most metals' empty p shells aren't projected on, so their neighbours' counts and shares take in part of that weight."]}, "run_times": {"this_property": ["Our DFT code, r²SCAN+rVV10 single point with density of states (12 atoms, 5×5×5 k-mesh, 10×10×10 k-mesh for the density of states): 46 s on 16 vCPUs (AMD EPYC)."]}}